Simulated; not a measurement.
{"film": "amorphous In–Ga oxide (In:Ga = 1:1)", "defect": "one added H", "series": "Added H atoms in amorphous In–Ga oxide (In:Ga = 1:1), from site to site", "method": "Plane-wave PAW DFT in our DFT code, at the one k-point (¼, ¼, ¼) and at the film's own fixed lattice. r²SCAN found the structures, with the middle of a smooth cutoff at 330 eV in the searches and then at 540 eV. HSE06, DD-PBE0 and HISS are single points at those structures, at 510 eV. DD-PBE0 has 1/ε∞ = 0.275 of exact exchange, by the film's calculated ε∞, and HISS is a double range-separated hybrid. An even number of electrons was relaxed without spin, and then tested for a lower magnetic state in r²SCAN, but in the hybrids only at saddles with a narrow gap. \"HSE06, relaxed\" is no single point, but has each structure converged again in HSE06. At each charge DFT relaxed starting structures about the site, and for a full shell that stayed there a learned potential proposed more. The lowest form at the site was taken, which needn't be the lowest in the cell. Where hops were searched, it then settled, step by step, into any lower minimum that it reaches with its electrons kept, either over less than 0.2 eV or, if that minimum is no hop away, by a way no higher than its lowest hop. Values are for the settled form unless they say otherwise. H was searched throughout one sphere, of radius 3.5 Å about an O, so its forms lie at different places. At +1 it's a hydroxyl. At −1 it was searched as H⁻ on metal, and separately as a hydroxyl beside two electrons that metals trap within 4.2 Å of the H, and a level takes the lower of those in each method unless it says otherwise. That second search mostly began by drawing two metals together as the O between them made way. It had no learned potential, hops or settling, so how fast its form arises is unknown, and charge 0 wasn't started from it. A hop moves an O or H by over 1.5 Å to another site, or changes what an H is bonded to. It keeps any trapped electrons at every minimum and saddle on its way, and in r²SCAN has a barrier back of at least 0.15 eV. Its barrier is r²SCAN's highest saddle over the start, with no zero-point energy or correction for images. Where it has several, those within 0.1 eV of that one were tested too, and some lower ones, as where its prefactor is large. Its rate adds the waiting time over any of them that lengthens the wait by a quarter or more in some method. An untested one may still be the slowest. A rate is along that one way, and counts no time in any minimum but the start. A hop's end may fall further. A single hop may be undone, so these aren't the activation energies of diffusion. Climbing-image nudged elastic bands (NEBs) ran towards the likeliest neighbouring minima. A saddle was sought at each hump, and any that converged was relaxed down both sides, until saddles, or NEBs with no hump, joined the two ends, or a few rounds had run. The lowest hops found are given, with each sort of end in turn. Rates are from harmonic transition-state theory with quantum modes and no thermal expansion, times Skodje and Truhlar's tunnelling factor for a parabolic barrier. A prefactor is one saddle's rate divided by exp(−barrier/kT), so it includes the zero-point energy, which the barrier leaves out. Every method's rate has r²SCAN's prefactor, in which any other mode within 15 cm⁻¹ of zero counts as 15. The modes are the whole cell's, at the lower cutoff. Structures and charges are r²SCAN's. In, Ga and Zn count as bonded to O within 2.65, 2.35 and 2.5 Å, and to H within 2.45, 2.2 and 2.25. A bond to O is broken or made if it passes that by 0.15 Å on both sides. Coordinates are in Å from the O, the vacant site, the H or the middle of two H.", "film's_making": "The film is modelled by 8 cubic, periodic and stoichiometric cells of 180 atoms, with no surface and no hydrogen of their own. A learned potential cooled each from a melt, at 10 K/ps from 1,900 to 700 K, at no pressure. r²SCAN relaxed the cells to zero pressure, though a cube keeps a shear stress of about 1 GPa, and aged them: it put a vacancy (neutral, and +2) or a proton at each O, or a hydride beside each metal atom, relaxed, undid that and relaxed again, and kept any form that was over 0.04 eV lower with no O–O or metal–metal bond. A wider search can still find lower ones. A sputtered or ALD film isn't made so, and its structure may differ.", "known_errors": "At 34 sites r²SCAN's search was repeated with twice the effort and another seed. Of their 50 lowest barriers, 37 stayed within 0.05 eV. The rest moved by a median of 24%, and three several-fold, mostly as the defect began in another form. At the full cutoff and with opposite finite differences, 12 hops' r²SCAN prefactors moved by 0.08 of a decade (root mean square; 20%), but the harmonic approximation itself wasn't tested. Converged again in cells eight times as large, in r²SCAN at the lower cutoff, 61 barriers moved by 0.10 eV (root mean square; 12% of their mean), and most where the defect rearranges the film widely. Nine more had saddles whose filled level lay over r²SCAN's conduction edge or within 0.3 eV of it, and at least four of those ionised. Even with their electrons kept at the defect, the nine fell by 25% on average (17% in HSE06 at those structures), and two by over 75%. At the same structures, 31 r²SCAN barriers differed in VASP by 0.05 eV (root mean square; 6%). Against the RPA at the same structures, 36 barriers of defects with H were on average 12% lower in r²SCAN, and 7 to 8% in HSE06 and DD-PBE0, while HISS's scattered by 12%. For 24 of bare vacancies, the root mean square difference was 5% in HSE06 and DD-PBE0, 10% in r²SCAN and 14% in HISS. ", "lab_check": "We found no measurement of single hops in a film, or of H⁻'s, so only H⁺'s long-range diffusion was tested. For H⁺ in crystalline In₂O₃, HSE06's diffusivity at 450 °C was 6 times the measured one, within our bar of 30 times, but its activation energy was 44% (0.21 eV) too high, which misses our bar of 25%. In amorphous InGaZnO₄, HSE06's diffusivity (a geometric mean of eight cells) was off from four measured ones by a factor of 12 (from the logarithms' root mean square), within the bar of 30, being about 12 times too low at 100 °C and 19 times too high at 400. Its activation energy was 54% (0.44 eV) over the slope through those four, which misses the bar of 25%, and the other methods' were 46 to 68% over. The search was widened after the first comparison, in which HSE06 had a factor of 14 and 61%. The four are from one study, by way of a later paper's figure, of films rich in H whose ratio we took to be 1:1:1, and don't lie on one line: deuterium's slope up to 200 °C is 0.89 eV, and H's from 300 °C is 1.29. In crystalline ZnO, where we set no bar as measured slopes disagree, HSE06's diffusivity at 300 °C was about 85 times two measured ones, which traps may lower. Models of films' anneals and transistors' drift that were built on like calculations have missed their tests against measurements.", "cell": {"atoms": "In36 Ga36 O108", "side_Å": 13.16, "film's_density_g/cm³": 6.02}, "site": "cell 8, site 88, an O that was chosen at random, apart from its cell's others", "charges": [{"charge": "+1", "start": {"hydrogen_is": "a hydroxyl", "hydrogen": [{"nearest_O_Å": 0.994, "next_O_Å": 1.69, "between_those_O_Å": 2.65, "nearest_O's_metals": "Ga at 1.88 Å (4 O), In at 2.12 Å (6 O)", "Bader_charge_e": 0.63}]}, "search": "31 relaxations at neighbouring places, 59 NEBs and 60 saddles", "hops": [{"hop": "the proton moves to another O", "saddles_on_the_way": 1, "H_moves_Å": [2.56], "film's_change": {"furthest_move": "Ga by 0.88 Å", "move_over_0.5_Å": "1 Ga and 1 O", "bonds_broken": "1 Ga–O", "bonds_made": "1 Ga–O"}, "saddle": {"its_unstable_mode_moves_most": "Ga", "hydrogen": [{"nearest_O_Å": 1.112, "next_O_Å": 1.3, "between_those_O_Å": 2.35, "nearest_O's_metals": "Ga at 1.86 Å (5 O), In at 2.08 Å (6 O)", "Bader_charge_e": 0.59}], "atoms_within_3.5_Å_of_the_moving_H_xyz": "H 0.00 0.00 0.00; O 0.09 -0.26 1.08; O -0.57 0.01 -1.17; Ga -1.50 -1.11 0.61; In 0.75 1.67 1.48; In 0.52 -1.61 -1.91; O -0.07 2.70 -0.07; In -0.46 1.88 -2.02; O -1.03 -2.61 -0.38; O 1.98 -2.03 -0.44; O -2.75 0.11 1.09; In 3.04 -0.45 0.44; O 2.69 1.57 -0.21; O 2.28 0.30 2.38; O 2.29 -0.28 -2.48", "imaginary_wavenumber_cm⁻¹": 199}, "end": {"hydrogen_is": "a hydroxyl", "hydrogen": [{"nearest_O_Å": 1.007, "next_O_Å": 1.52, "between_those_O_Å": 2.49, "nearest_O's_metals": "In at 2.06 Å (5 O), In at 2.10 Å (6 O)", "Bader_charge_e": 0.61}]}, "end_over_the_start_eV": {"r²SCAN": 1.3, "HSE06": 1.33, "DD-PBE0": 1.35, "HISS": 1.43, "HSE06, relaxed": 1.31}, "barrier_eV": {"r²SCAN": 1.53, "HSE06": 1.58, "DD-PBE0": 1.61, "HISS": 1.77, "HSE06, relaxed": 1.56}, "barrier's_range_across_methods": {"eV": 0.25, "percent_of_their_mean": 15}, "zero-point_change_eV": -0.1, "rates": {"100 °C": {"prefactor_THz": 130.0, "log10_of_the_rate_per_second": {"r²SCAN": -6.5, "HSE06": -7.3, "DD-PBE0": -7.7, "HISS": -9.8, "HSE06, relaxed": -7.0}, "range_in_decades": 3.3, "H's_rate_over_D's": 1.9}, "250 °C": {"prefactor_THz": 62.0, "log10_of_the_rate_per_second": {"r²SCAN": -0.9, "HSE06": -1.5, "DD-PBE0": -1.7, "HISS": -3.3, "HSE06, relaxed": -1.3}, "range_in_decades": 2.4, "H's_rate_over_D's": 1.6}, "400 °C": {"prefactor_THz": 42.0, "log10_of_the_rate_per_second": {"r²SCAN": 2.2, "HSE06": 1.8, "DD-PBE0": 1.5, "HISS": 0.4, "HSE06, relaxed": 1.9}, "range_in_decades": 1.9, "H's_rate_over_D's": 1.4}}}, {"hop": "the proton moves to another O", "saddles_on_the_way": 1, "H_moves_Å": [3.89], "film's_change": {"furthest_move": "O by 0.64 Å", "move_over_0.5_Å": "1 O", "bonds_broken": "1 In–O", "bonds_made": "1 Ga–O"}, "saddle": {"its_unstable_mode_moves_most": "H", "hydrogen": [{"nearest_O_Å": 0.977, "next_O_Å": 1.95, "between_those_O_Å": 2.73, "nearest_O's_metals": "In at 2.13 Å (6 O), In at 2.16 Å (6 O)", "Bader_charge_e": 0.58}], "atoms_within_3.5_Å_of_the_moving_H_xyz": "H 0.00 0.00 0.00; O 0.70 0.68 -0.01; O -0.49 -1.48 1.17; In 1.34 -0.35 1.78; O -2.05 0.85 0.44; In -0.45 1.88 -1.35; O -1.10 -1.58 -2.01; In -0.50 -2.88 -0.54; O 0.23 0.70 -2.95; In -2.37 -0.73 1.87; O 2.81 -1.44 0.78; Ga -3.27 0.46 -0.96", "imaginary_wavenumber_cm⁻¹": 104}, "end": {"hydrogen_is": "a hydroxyl", "hydrogen": [{"nearest_O_Å": 0.973, "next_O_Å": 2.28, "between_those_O_Å": 3.1, "nearest_O's_metals": "In at 2.22 Å (6 O), In at 2.25 Å (5 O), In at 2.26 Å (6 O)", "Bader_charge_e": 0.57}]}, "end_over_the_start_eV": {"r²SCAN": 1.0, "HSE06": 1.1, "DD-PBE0": 1.13, "HISS": 1.32, "HSE06, relaxed": 1.08}, "barrier_eV": {"r²SCAN": 1.55, "HSE06": 1.68, "DD-PBE0": 1.72, "HISS": 1.95, "HSE06, relaxed": 1.66}, "barrier's_range_across_methods": {"eV": 0.39, "percent_of_their_mean": 23}, "zero-point_change_eV": -0.06, "rates": {"100 °C": {"prefactor_THz": 38.0, "log10_of_the_rate_per_second": {"r²SCAN": -7.4, "HSE06": -9.1, "DD-PBE0": -9.6, "HISS": -12.7, "HSE06, relaxed": -8.9}, "range_in_decades": 5.3, "H's_rate_over_D's": 1.0}, "250 °C": {"prefactor_THz": 33.0, "log10_of_the_rate_per_second": {"r²SCAN": -1.4, "HSE06": -2.6, "DD-PBE0": -3.0, "HISS": -5.2, "HSE06, relaxed": -2.5}, "range_in_decades": 3.8, "H's_rate_over_D's": 1.0}, "400 °C": {"prefactor_THz": 32.0, "log10_of_the_rate_per_second": {"r²SCAN": 1.9, "HSE06": 0.9, "DD-PBE0": 0.6, "HISS": -1.1, "HSE06, relaxed": 1.1}, "range_in_decades": 2.9, "H's_rate_over_D's": 1.0}}}, {"hop": "the proton moves to another O", "saddles_on_the_way": 2, "H_moves_Å": [3.59], "film's_change": {"furthest_move": "O by 0.65 Å", "move_over_0.5_Å": "1 O", "bonds_broken": "1 In–O and 2 Ga–O"}, "saddle": {"its_unstable_mode_moves_most": "H", "hydrogen": [{"nearest_O_Å": 0.996, "next_O_Å": 1.75, "between_those_O_Å": 2.57, "nearest_O's_metals": "Ga at 1.95 Å (4 O), Ga at 1.98 Å (5 O), In at 2.35 Å (5 O)", "Bader_charge_e": 0.63}], "atoms_within_3.5_Å_of_the_moving_H_xyz": "H 0.00 0.00 0.00; O -0.85 0.52 -0.07; O 0.51 -1.58 0.54; O 2.01 1.06 -0.23; In -1.42 -1.17 1.45; Ga -2.07 0.11 -1.57; Ga -0.98 2.34 0.61; In 0.84 1.61 -1.92; In 2.38 -0.53 1.12; O -2.94 -1.24 -0.13; O -1.06 1.11 -2.81; O -0.12 3.11 -0.82; O 0.04 -1.91 -2.62; O -1.77 0.43 2.69; O 1.51 0.53 2.91; In 0.64 -3.10 -1.08; O -0.11 2.79 2.11", "imaginary_wavenumber_cm⁻¹": 93}, "end": {"hydrogen_is": "a hydroxyl", "hydrogen": [{"nearest_O_Å": 0.971, "next_O_Å": 1.88, "between_those_O_Å": 2.57, "nearest_O's_metals": "In at 2.24 Å (6 O), In at 2.28 Å (5 O), In at 2.29 Å (6 O)", "Bader_charge_e": 0.59}]}, "end_over_the_start_eV": {"r²SCAN": 0.99, "HSE06": 1.02, "DD-PBE0": 1.03, "HISS": 1.07, "HSE06, relaxed": 1.0}, "barrier_eV": {"r²SCAN": 1.56, "HSE06": 1.62, "DD-PBE0": 1.64, "HISS": 1.73, "HSE06, relaxed": 1.6}, "barrier's_range_across_methods": {"eV": 0.17, "percent_of_their_mean": 10}, "zero-point_change_eV": -0.04, "other_saddles_that_slow_it": [{"over_r²SCAN's_highest_eV": {"r²SCAN": -0.03, "HSE06": 0.01, "DD-PBE0": 0.04, "HISS": 0.15}, "imaginary_wavenumber_cm⁻¹": 578, "zero-point_change_eV": -0.14, "prefactor_THz": {"100 °C": 1000.0, "250 °C": 390.0, "400 °C": 230.0}}], "rates": {"100 °C": {"prefactor_THz": 43.0, "log10_of_the_rate_per_second": {"r²SCAN": -7.4, "HSE06": -8.3, "DD-PBE0": -8.5, "HISS": -10.4, "HSE06, relaxed": -8.0}, "range_in_decades": 3.0, "H's_rate_over_D's": 1.1}, "250 °C": {"prefactor_THz": 38.0, "log10_of_the_rate_per_second": {"r²SCAN": -1.4, "HSE06": -2.1, "DD-PBE0": -2.3, "HISS": -3.6, "HSE06, relaxed": -1.9}, "range_in_decades": 2.2, "H's_rate_over_D's": 1.1}, "400 °C": {"prefactor_THz": 36.0, "log10_of_the_rate_per_second": {"r²SCAN": 1.9, "HSE06": 1.4, "DD-PBE0": 1.2, "HISS": 0.2, "HSE06, relaxed": 1.5}, "range_in_decades": 1.7, "H's_rate_over_D's": 1.1}}, "notes": ["Its rates, and H's over D's (in r²SCAN), count the other saddle given too, while the barrier and the prefactor beside them are those of r²SCAN's highest alone. A height over it is from single points at both saddles, as the search left them, with spin tested only at a narrow gap. Relaxed HSE06 takes HSE06's."]}], "notes": ["It also shifts to and from a neighbouring place, over less than 0.2 eV and with too low a barrier back to count as a hop."]}, {"charge": "−1", "start": {"hydrogen_is": "H on metal", "hydrogen": [{"nearest_O_Å": 2.381, "its_metals": "Ga at 1.67 Å (3 O), In at 1.84 Å (4 O)", "Bader_charge_e": -0.47}]}, "search": "41 relaxations at neighbouring places, 16 NEBs and 20 saddles", "ionising": "It can give electrons to the conduction band, as it becomes a hydroxyl. In r²SCAN the lowest such way found has its top 0.90 eV over the start. That is only an upper bound, and has no rate, since the band lies well over its true edge at this k-point. That way is lower than any hop that was found at this charge, so in r²SCAN it would probably ionise first.", "hops": [{"hop": "H moves among the metals", "saddles_on_the_way": 2, "H_moves_Å": [3.34], "film's_change": {"furthest_move": "O by 1.66 Å", "move_over_0.5_Å": "5 O, 1 Ga and 1 In", "bonds_broken": "3 In–O and 1 Ga–O", "bonds_made": "3 In–O and 2 Ga–O"}, "saddle": {"its_unstable_mode_moves_most": "H", "hydrogen": [{"nearest_O_Å": 2.063, "its_metals": "In at 1.68 Å (4 O), In at 1.94 Å (5 O)", "Bader_charge_e": -0.37}], "atoms_within_3.5_Å_of_the_moving_H_xyz": "H 0.00 0.00 0.00; In -1.59 -0.49 0.23; In 1.47 1.13 -0.58; O 1.85 -0.91 0.12; O -0.03 1.43 -2.17; O -2.17 1.59 -0.15; O -0.91 -1.88 1.81; Ga 1.38 -2.06 -1.22; O 0.48 2.75 0.34; O -2.05 -0.82 -1.96; O 2.05 0.78 2.24; Ga 2.32 -1.14 1.94; O 0.04 -3.19 -0.60; Ga -1.13 3.07 -0.44; O 0.73 -1.65 -2.87; In -0.55 -0.13 -3.43", "imaginary_wavenumber_cm⁻¹": 234}, "end": {"hydrogen_is": "H on metal", "hydrogen": [{"nearest_O_Å": 2.325, "its_metals": "In at 1.74 Å (5 O)", "Bader_charge_e": -0.37}]}, "end_over_the_start_eV": {"r²SCAN": 0.61, "HSE06": 0.59, "DD-PBE0": 0.6, "HISS": 0.71, "HSE06, relaxed": 0.59}, "barrier_eV": {"r²SCAN": 1.08, "HSE06": 1.05, "DD-PBE0": 1.06, "HISS": 1.15, "HSE06, relaxed": 1.05}, "barrier's_range_across_methods": {"eV": 0.1, "percent_of_their_mean": 9}, "zero-point_change_eV": -0.03, "rates": {"100 °C": {"prefactor_THz": 120.0, "log10_of_the_rate_per_second": {"r²SCAN": -0.5, "HSE06": -0.1, "DD-PBE0": -0.2, "HISS": -1.4, "HSE06, relaxed": 0.0}, "range_in_decades": 1.3, "H's_rate_over_D's": 1.4}, "250 °C": {"prefactor_THz": 120.0, "log10_of_the_rate_per_second": {"r²SCAN": 3.7, "HSE06": 4.0, "DD-PBE0": 3.9, "HISS": 3.0, "HSE06, relaxed": 4.0}, "range_in_decades": 1.0, "H's_rate_over_D's": 1.3}, "400 °C": {"prefactor_THz": 120.0, "log10_of_the_rate_per_second": {"r²SCAN": 6.0, "HSE06": 6.2, "DD-PBE0": 6.1, "HISS": 5.5, "HSE06, relaxed": 6.3}, "range_in_decades": 0.7, "H's_rate_over_D's": 1.3}}}, {"hop": "from H on metal to a hydroxyl", "saddles_on_the_way": 3, "H_moves_Å": [2.71], "film's_change": {"furthest_move": "O by 0.99 Å", "move_over_0.5_Å": "3 O, 1 Ga and 2 In", "bonds_broken": "3 In–O", "bonds_made": "1 In–O and 1 Ga–O"}, "saddle": {"its_unstable_mode_moves_most": "H", "hydrogen": [{"nearest_O_Å": 1.598, "its_metals": "In at 1.78 Å (4 O)", "Bader_charge_e": -0.04}], "atoms_within_3.5_Å_of_the_moving_H_xyz": "H 0.00 0.00 0.00; O -0.76 1.40 -0.18; In -0.29 -1.56 0.80; O 1.45 1.09 -1.65; O -1.12 -1.13 -2.11; In -2.61 0.82 0.30; O -2.09 -0.79 1.73; Ga 0.24 2.87 0.13; In 2.78 0.86 0.00; In 0.75 -0.43 -2.89; O 2.70 -1.10 0.83; O 1.76 2.37 0.99", "imaginary_wavenumber_cm⁻¹": 699}, "end": {"hydrogen_is": "a hydroxyl", "hydrogen": [{"nearest_O_Å": 0.986, "next_O_Å": 1.7, "between_those_O_Å": 2.56, "nearest_O's_metals": "Ga at 1.88 Å (4 O), In at 2.09 Å (5 O)", "Bader_charge_e": 0.63}], "trapped_electrons": {"of_the_highest_filled_level": "In with 2 O has 36% (and gains 0.97 e)"}}, "end_over_the_start_eV": {"r²SCAN": -0.08, "HSE06": -0.25, "DD-PBE0": -0.22, "HISS": -0.06, "HSE06, relaxed": -0.27}, "barrier_eV": {"r²SCAN": 1.27, "HSE06": 1.16, "DD-PBE0": 1.17, "HISS": 1.27, "HSE06, relaxed": 1.15}, "barrier's_range_across_methods": {"eV": 0.11, "percent_of_their_mean": 9}, "zero-point_change_eV": -0.06, "rates": {"100 °C": {"prefactor_THz": 380.0, "log10_of_the_rate_per_second": {"r²SCAN": -2.5, "HSE06": -1.1, "DD-PBE0": -1.3, "HISS": -2.5, "HSE06, relaxed": -1.0}, "range_in_decades": 1.5, "H's_rate_over_D's": 2.4}, "250 °C": {"prefactor_THz": 240.0, "log10_of_the_rate_per_second": {"r²SCAN": 2.2, "HSE06": 3.2, "DD-PBE0": 3.1, "HISS": 2.2, "HSE06, relaxed": 3.3}, "range_in_decades": 1.1, "H's_rate_over_D's": 1.8}, "400 °C": {"prefactor_THz": 200.0, "log10_of_the_rate_per_second": {"r²SCAN": 4.8, "HSE06": 5.6, "DD-PBE0": 5.5, "HISS": 4.8, "HSE06, relaxed": 5.7}, "range_in_decades": 0.9, "H's_rate_over_D's": 1.6}}, "notes": ["At the end, in r²SCAN, the highest filled level lies over the conduction edge or within 0.3 eV of it, so in a larger cell the band may take its electrons."]}]}], "note_on_the_runs": "A run of rough relaxations has up to four, with the time of all and the steps of the longest.", "run_times": ["rough r²SCAN relaxations of a search, in our DFT code, 21 runs (181 atoms): 85 to 843 s each on 8 vCPUs (AMD EPYC, Intel Xeon).", "rough r²SCAN bands, with their saddles and descents, in our DFT code, 75 runs (181 atoms): 145 to 2,676 s each on 8 vCPUs (AMD EPYC, Intel Xeon).", "r²SCAN saddle search and single point, in our DFT code, 6 runs (181 atoms): 354 to 461 s each on 8 vCPUs (AMD EPYC).", "single points in HSE06, DD-PBE0, HISS, with the search for lower states, in our DFT code, 10 runs (181 atoms): 39 to 81 s each on one H200.", "HSE06 saddle search and single point, in our DFT code, 5 runs (181 atoms): 32 to 69 s each on one H200.", "r²SCAN relaxation and single point, in our DFT code, 5 runs (181 atoms): 186 to 365 s each on 8 vCPUs (AMD EPYC).", "HSE06 relaxation and single point, in our DFT code, 5 runs (181 atoms): 22 to 29 s each on one H200.", "the whole cell's rough r²SCAN force constants, by finite differences, in our DFT code, 7 runs (181 atoms): 197 to 259 s each on one H200.", "the whole cell's rough r²SCAN force constants, by finite differences, in our DFT code, 2 runs (181 atoms): 198 to 224 s each on one H100.", "single points in r²SCAN, HSE06, DD-PBE0, HISS, with the search for lower states, in our DFT code, 4 runs (181 atoms): 52 to 60 s each on one H100."]}